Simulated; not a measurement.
{"formula": "Mg4Au3Bi", "space_group": "R-3m", "property": "Mössbauer parameters", "of": {"nucleus": "197Au"}, "method": {"name": "r²SCAN", "program": "dft", "known_error": "Those of linear gold(I) were 11 to 38% too small, and those of square-planar gold(III) up to 1.9 mm/s off, most of all where the measured one is near zero."}, "notes": ["Spin–orbit coupling is left out, which can move the gradients at and beside Au and Bi. In our tests it moved some heavy elements' by next to nothing, and Bi's in Bi₂Se₃ by over half.", "The line was fitted to shifts from −1.47 to +2.45 mm/s, so one outside that range may be further off."], "structure": {"cell": {"a": 4.651, "c": 25.762}, "sites": [["Mg", "6c", 0, 0, 0.1096], ["Mg", "6c", 0, 0, 0.3722], ["Au", "3a", 0, 0, 0], ["Au", "6c", 0, 0, 0.2662], ["Bi", "3b", 0, 0, 0.5]], "relaxed_in": "r²SCAN", "starting_structure": "a calculated one from the Alexandria database"}, "values": {"sites": {"Au1": {"isomer_shift_mm_per_s": null, "quadrupole_splitting_mm_per_s": -0.39, "Vzz_1e21_V_per_m2": -3.65, "asymmetry": 0, "Vzz_axis": "along c (towards a neighbouring Mg)"}, "Au2": {"isomer_shift_mm_per_s": null, "quadrupole_splitting_mm_per_s": 1.2, "Vzz_1e21_V_per_m2": 11.3, "asymmetry": 0, "Vzz_axis": "along c (towards a neighbouring Mg)"}}}, "ground_state": {"method": "r²SCAN", "program": "dft", "energy_above_hull_meV_per_atom": 69, "magnetic_order": "none"}, "notes_on_the_results": {"notes": ["The parameters are for atoms at rest. Velocities are for the γ ray of 77.3 keV. The splitting has the sign of eQVzz, for the ground level's tabulated quadrupole moment Q of +547 mb (Stone, IAEA, INDC(NDS)-0833, 2021). A site's number counts its element's sites in the structure's order.", "At Au1 the isomer shift comes out as +3.84 mm/s.", "At Au2 the isomer shift comes out as +5.22 mm/s.", "By Löwdin's projections in the DFT code, Au1's d orbitals hold 9.83 electrons, and dxy + dx²−y² − (dxz + dyz)/2 − dz² is +0.01, with z along the axis of Vzz; Au2's d orbitals hold 9.84 electrons, and dxy + dx²−y² − (dxz + dyz)/2 − dz² is −0.01, with z along the axis of Vzz. These counts move charge from anions to cations, so they compare only between sites with like neighbours, and to about 0.03 electron. A positive imbalance makes Vzz more positive, but uneven p orbitals, which aren't counted, often outweigh it.", "The isomer shift is against a source in Pt, from the density at the nucleus by a straight line that is fitted to the measured shifts of 12 sites. It misses those by nearly a fifth of their range, so the shift isn't given as a value."]}, "run_times": {"this_property": ["r²SCAN single point with electric field gradients (8 atoms, 2,916 k-points): 3.0 min on 4 vCPUs (Intel Xeon).", "r²SCAN single point with electric field gradients on a coarser k-mesh as a check (8 atoms, 1,372 k-points): 66 s on 4 vCPUs (Intel Xeon).", "r²SCAN single point (8 atoms, 578 k-points): 41 s on 4 vCPUs (Intel Xeon).", "Together these used 19 vCPU-minutes."]}}